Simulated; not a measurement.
{"what": "The least recoil energy that knocks H off a surface, as in sputtering and in the ion step of plasma atomic layer etching", "surface": "Ge(110), with one H on each top Ge atom", "kick": "It's given to the H atom, along the outward normal.", "series": "Other records change the material, its ending, the modifier, its coverage, the kicked atoms or the angle.", "method": "Born–Oppenheimer molecular dynamics in plane-wave PAW DFT, with r²SCAN in VASP, a cutoff of 400 eV and no dipole correction. It has a shifted 2×2 mesh, Gaussian smearing of 0.08 eV, whose free energy it follows, and the PAW files Ge and H.", "search": "The kicked atoms are given one common velocity, and the rest start still, at 0 K. Velocity Verlet moves them on VASP's forces, with no thermostat and a time step that keeps each move under about 0.1 Å. As bonds stretch, the electrons are solved again from spin-polarised starts, and a lower state is taken. A trial near the threshold then goes back to about where that state became the lower. The energy that it still gains is added to the outward motion of the kicked atoms and their ligands. A trial ends once the leading atom has turned back, or has come clear, with whatever it carries, by 2.5 Å more than the covalent radii's sum and at least 4 Å, or by 0.8 Å less once it's over the whole slab and pulled by under 0.2 eV/Å. One that does neither in 1.6 ps or 700 steps, or that nears the slab's next image, counts as not leaving. One that is clear counts as leaving if it has energy to spare. That is its kinetic energy along the normal, less the binding that remains and the numerical drift of the total energy, of which a hot molecule, or one with atoms that weren't kicked, is charged only its rise's share. The binding comes from the slab and the fragment calculated apart, each neutral and as it stands. Kicks are tried until one that takes it off and one that doesn't lie within 6%. That assumes that a stronger kick never does less, which can fail where the atom runs into others or can take them with it. Where that seemed likely, a weaker kick was tried too.", "limits": "This is one site and one direction, and counts only the first flight. What leaves is taken to be neutral, and the electrons stay in their lowest state that was found. Their total spin is free to change, which a real flight may be too quick for, and would then cost more. There are no vibrations, which would spread the threshold, and no spin–orbit coupling, which would lower it for a heavy open-shell atom. It isn't the ion energy at which sputtering begins, since an ion passes on only part of its energy, and that has to be turned outwards.", "check_against_measurements": "Three thresholds in r²SCAN were checked against electron-beam damage. A threshold's largest part is the energy to free an atom, which was checked by 24 elements' cohesive energies, without zero-point or spin–orbit terms. In r²SCAN those are a mean of 0.36 eV (6%) off, and the differences between elements 0.51 eV (25%), of which 94% have the right sign. The three thresholds meet the marks that were set beforehand, but those differences miss theirs, of 20%, so a comparison between elemental solids is rough. Its bonds to other elements weren't checked.", "slab": "Ge₆₀H₂₄, over 136 Å². The slab was cut from the bulk crystal, with 5 atomic layers and an H-capped back. The lowest layer and its H are held. Its lattice is r²SCAN+rVV10's, from our DFT code. Its free atoms were relaxed in r²SCAN in VASP, to a largest force of 0.04 eV/Å.", "threshold_in_r²SCAN": {"eV": 3.29, "between_eV": [3.22, 3.397], "found": "where the spare energy vanishes, by interpolation", "the_H_leaves_just_above_it_as": "H", "ratio_to_the_frozen_removal_energy": 1.04}, "the_kicked_atoms": {"about": "In r²SCAN, before the kick. Bonds are judged by distance, up to 1.25 times the covalent radii's sum, but none is counted between a compound's cations, and only one for an H on a non-metal. Bader's charges scatter by about 0.1 e between like atoms, and divide a bond between the host's own atoms unreliably.", "kicked_mass_Da": 1.0, "depth_of_the_H_under_the_highest_atom_Å": 0.0, "bonds_to_the_rest_Å": {"H–Ge": [1.55]}, "Bader_charges_e": {"the_kicked_H": -0.28, "mean_of_the_atoms_that_hold_it": {"Ge": 0.28}}, "the_slab's_gap_on_these_k_points_eV": 2.16}, "frozen_removal_energy": {"about": "The energy to take the kicked atoms far away with every atom frozen, theirs and the slab's, as single points on the r²SCAN structure. The slab and the free atoms are each neutral, and each the lowest that a few starting spins led to. The other methods start from r²SCAN's electronic states, and only rVV10 has long-range dispersion. Nothing relaxes, so it's more than a desorption energy.", "eV": {"r²SCAN": 3.15, "r²SCAN+rVV10": 3.16, "PBEsol": 3.14, "RPBE": 2.94, "HSE06": 3.14}, "the_methods": "agree that it costs energy", "spread_eV": 0.23, "spread_%_of_r²SCAN's": 7.2, "moments_in_r²SCAN_μB": {"free H": 1, "the slab that is left": 1.0}}, "trials_in_r²SCAN": [{"kick_eV": 3.22, "outcome": "H comes clear, but would fall back", "after_fs": 28, "steps_calculated": 32, "highest_rise_Å": 2.35, "kinetic_energy_along_the_normal_eV": 0.02, "binding_that_remains_eV": 0.09, "spare_eV": -0.07, "gained_by_changes_of_spin_state_eV": 0.04, "drift_of_the_total_energy_%_of_the_kick": 0.0}, {"kick_eV": 3.397, "outcome": "H leaves", "after_fs": 19, "steps_calculated": 30, "highest_rise_Å": 2.38, "kinetic_energy_along_the_normal_eV": 0.2, "binding_that_remains_eV": 0.09, "spare_eV": 0.11, "gained_by_changes_of_spin_state_eV": 0.01, "drift_of_the_total_energy_%_of_the_kick": 0.0}, {"kick_eV": 4.706, "outcome": "H leaves", "after_fs": 11, "steps_calculated": 28, "highest_rise_Å": 2.38, "kinetic_energy_along_the_normal_eV": 1.56, "binding_that_remains_eV": 0.09, "spare_eV": 1.47, "gained_by_changes_of_spin_state_eV": 0.02, "drift_of_the_total_energy_%_of_the_kick": 0.0}], "the_slowest_flight_that_left": {"about": "In r²SCAN, after the kick of 3.397 eV. The rise, the kinetic energy and the pull are along the normal, for the centre of mass of the kicked atoms with any ligands that hung on them, less any that have broken away. Their moment is that within the PAW spheres, which hold only part of it.", "columns": ["fs", "rise_Å", "kinetic_energy_eV", "the_cell's_potential_energy_eV", "pull_back_eV_per_Å", "moment_μB"], "rows": [[2.21, 0.53, 2.51, 0.88, 2.46, 0.0], [4.99, 1.05, 1.27, 2.06, 2.19, 0.0], [8.91, 1.55, 0.58, 2.69, 0.85, 0.31], [14.12, 2.01, 0.31, 2.95, 0.39, 0.35]], "hardest_pull_eV_per_Å": 2.49, "at_a_rise_of_Å": 0.62, "as_H_comes_clear": {"angle_from_the_normal_deg": 37, "kinetic_energy_of_its_sideways_motion_eV": 0.12, "kinetic_energy_of_the_slab_eV": 0.02, "largest_move_of_an_atom_of_the_slab_Å": 0.03}}, "least_energy_of_a_particle_that_could_give_the_kick": {"about": "By the kinematics of one elastic head-on collision, from the r²SCAN threshold. They hold only for one direct hit from behind the atom, as by an electron that has crossed a thin foil, and aren't thresholds for a plasma's ions.", "an_ion_eV": {"He": 5.11, "Ne": 18.1, "Ar": 34.2, "Kr": 70.0, "Xe": 109.0}, "an_electron_keV": 1.51}, "tests_of_the_method": {"The frozen removal energy in r²SCAN on a Γ-centred 3×3 mesh": {"eV": 3.15, "difference_eV": 0.0, "difference_%": 0.0}}, "structure": {"about": "In Å, with atoms counted from 0.", "cell": [[12.0, 0.0, 0.0], [0.0, 11.313, 0.0], [0.0, 0.0, 24.4]], "symbols": ["Ge", "Ge", "Ge", "Ge", "Ge", "Ge", "Ge", "Ge", "Ge", "Ge", "Ge", "Ge", "Ge", "Ge", "Ge", "Ge", "Ge", "Ge", "Ge", "Ge", "Ge", "Ge", "Ge", "Ge", "Ge", "Ge", "Ge", "Ge", "Ge", "Ge", "Ge", "Ge", "Ge", "Ge", "Ge", "Ge", "Ge", "Ge", "Ge", "Ge", "Ge", "Ge", "Ge", "Ge", "Ge", "Ge", "Ge", "Ge", "Ge", "Ge", "Ge", "Ge", "Ge", "Ge", "Ge", "Ge", "Ge", "Ge", "Ge", "Ge", "H", "H", "H", "H", "H", "H", "H", "H", "H", "H", "H", "H", "H", "H", "H", "H", "H", "H", "H", "H", "H", "H", "H", "H"], "positions": [[10.0, 1.414, 3.253], [10.0, 7.071, 3.253], [2.0, 1.414, 3.253], [2.0, 7.071, 3.253], [6.0, 1.414, 3.253], [6.0, 7.071, 3.253], [8.0, 2.828, 3.253], [8.0, 8.485, 3.253], [0.0, 2.828, 3.253], [0.0, 8.485, 3.253], [4.0, 2.828, 3.253], [4.0, 8.485, 3.253], [0.0, 4.244, 5.234], [-0.001, 9.901, 5.234], [4.0, 4.244, 5.234], [4.0, 9.9, 5.234], [8.0, 4.244, 5.234], [8.0, 9.901, 5.234], [10.0, 5.655, 5.234], [9.999, 11.313, 5.234], [2.001, 5.655, 5.233], [2.0, -0.001, 5.234], [6.0, 5.655, 5.234], [6.0, -0.001, 5.234], [2.0, 7.07, 7.224], [2.0, 1.415, 7.224], [5.999, 7.07, 7.224], [6.001, 1.415, 7.224], [9.999, 7.071, 7.225], [10.0, 1.415, 7.225], [0.0, 8.484, 7.223], [0.0, 2.828, 7.225], [3.999, 8.484, 7.224], [4.0, 2.828, 7.225], [7.998, 8.485, 7.225], [8.001, 2.828, 7.225], [4.001, 9.9, 9.217], [4.0, 4.242, 9.22], [8.0, 9.9, 9.218], [8.0, 4.242, 9.219], [-0.001, 9.899, 9.215], [0.0, 4.244, 9.218], [2.0, 11.313, 9.216], [2.0, 5.657, 9.218], [6.0, 0.0, 9.216], [6.0, 5.656, 9.218], [10.0, 11.314, 9.217], [10.0, 5.657, 9.219], [6.0, 1.425, 11.198], [5.999, 7.085, 11.197], [10.001, 1.427, 11.199], [10.001, 7.086, 11.199], [1.999, 1.425, 11.197], [2.001, 7.087, 11.196], [3.999, 2.813, 11.199], [4.001, 8.474, 11.197], [8.0, 2.814, 11.199], [7.999, 8.473, 11.199], [0.0, 2.816, 11.197], [0.001, 8.474, 11.197], [10.0, 0.518, 2.0], [10.0, 6.175, 2.0], [2.0, 0.518, 2.0], [2.0, 6.175, 2.0], [6.0, 0.518, 2.0], [6.0, 6.175, 2.0], [8.0, 3.724, 2.0], [8.0, 9.381, 2.0], [0.0, 3.724, 2.0], [0.0, 9.381, 2.0], [4.0, 3.724, 2.0], [4.0, 9.381, 2.0], [6.001, 0.521, 12.455], [5.999, 6.184, 12.456], [10.003, 0.527, 12.458], [10.002, 6.185, 12.458], [1.997, 0.523, 12.455], [2.002, 6.187, 12.456], [3.998, 3.713, 12.458], [4.0, 9.375, 12.455], [7.998, 3.714, 12.458], [7.997, 9.375, 12.457], [0.002, 3.716, 12.457], [0.002, 9.38, 12.452]], "held_atoms": [0, 1, 2, 3, 4, 5, 6, 7, 8, 9, 10, 11, 60, 61, 62, 63, 64, 65, 66, 67, 68, 69, 70, 71], "kicked_atoms": [74], "direction_of_the_kick": [0, 0, 1], "moves_of_over_0.2_Å_by_the_end_of_the_trial_at_3.397_eV": {"H 74": [0.0, 0.77, 2.38]}}, "run_times": ["r²SCAN relaxation in VASP (84 atoms): 345 s on 32 vCPUs (Intel Xeon).", "single point in VASP (r²SCAN), 7 runs (83 to 84 atoms): 97 to 415 s each on 32 vCPUs (AMD EPYC, Intel Xeon).", "single points of a free atom or molecule in VASP, in several spin states (r²SCAN) (1 atoms): 19 s on 16 vCPUs (Intel Xeon).", "a leg of a r²SCAN trajectory in VASP, 3 runs (84 atoms): 2,373 to 3,405 s each on 32 vCPUs (AMD EPYC).", "single points in VASP (r²SCAN, r²SCAN+rVV10, PBEsol, RPBE), 2 runs (83 to 84 atoms): 153 to 202 s each on 32 vCPUs (AMD EPYC).", "single points of a free atom or molecule in VASP, in several spin states (r²SCAN, r²SCAN+rVV10, PBEsol, RPBE) (1 atoms): 44 s on 16 vCPUs (Intel Xeon).", "r²SCAN single point in VASP, with Bader's charges by critic2 (84 atoms): 119 s on 32 vCPUs (AMD EPYC).", "single points in VASP (r²SCAN, HSE06), 2 runs (83 to 84 atoms): 825 to 1,751 s each on 32 vCPUs (AMD EPYC, Intel Xeon).", "single points of a free atom or molecule in VASP, in several spin states (r²SCAN, HSE06) (1 atoms): 64 s on 16 vCPUs (AMD EPYC)."]}